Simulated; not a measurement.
{"formula": "MgGa2TeSe3", "space_group": "P1", "property": "infrared spectrum", "method": {"name": "r²SCAN+rVV10, from the harmonic vibrations at Γ and the Born charges, with the response to a field in r²SCAN", "program": "dft", "known_error": "In our tests of r²SCAN on 200 measured infrared and Raman lines of 41 crystals, half of the frequencies were within 1.6% and nine in ten within 7%, soft ones worst, but no intensity was compared with a measurement."}, "notes": ["By symmetry, the optical modes are 18A, seen in both Raman and infrared spectra.", "Only a few kinds of bond are examined in naming a mode's motion, so it may also stretch others.", "The lines are at their harmonic, transverse frequencies. Stability away from Γ wasn't calculated. Intensities are areas, averaged over directions and for a mole of the formula as it's written. A relative one has the largest as 100. Only the main shares of the kinetic energy are given.", "The values leave out spin–orbit coupling.", "The remaining notes are on the crystal's structure and ground state.", "The gap in r²SCAN+rVV10 is typically 20 to 30% too narrow, by our tests.", "With spin–orbit coupling a gap in r²SCAN+rVV10 is usually too narrow, so it needn't be nearer the real one than the gap without."], "caution": "Some of these results are doubtful; see the notes after them.", "values": {"infrared_active_lines": 18, "strongest_line_cm-1": 277, "its_intensity_km_per_mol": 270, "total_intensity_km_per_mol": 1593, "highest_polar_longitudinal_frequency_cm-1": 307, "lines": [{"frequency_cm-1": 71, "symmetry": "A", "relative_intensity": 1, "raman_active": true, "kinetic_energy": "Se 41%, Te 36%"}, {"frequency_cm-1": 78, "symmetry": "A", "relative_intensity": 3, "raman_active": true, "kinetic_energy": "Se 58%, Te 20%, Ga 16%"}, {"frequency_cm-1": 95, "symmetry": "A", "relative_intensity": 2, "raman_active": true, "kinetic_energy": "Se 36%, Ga 33%, Te 21%"}, {"frequency_cm-1": 96, "symmetry": "A", "relative_intensity": 1, "raman_active": true, "kinetic_energy": "Se 35%, Ga 29%, Te 29%"}, {"frequency_cm-1": 103, "symmetry": "A", "relative_intensity": 3, "raman_active": true, "kinetic_energy": "Se 57%, Ga 33%"}, {"frequency_cm-1": 114, "symmetry": "A", "relative_intensity": 8, "raman_active": true, "kinetic_energy": "Se 49%, Ga 31%, Te 18%"}, {"frequency_cm-1": 126, "symmetry": "A", "relative_intensity": 3, "raman_active": true, "kinetic_energy": "Se 86%"}, {"frequency_cm-1": 166, "symmetry": "A", "relative_intensity": 0, "raman_active": true, "kinetic_energy": "Se 72%, Te 22%"}, {"frequency_cm-1": 183, "symmetry": "A", "relative_intensity": 6, "raman_active": true, "kinetic_energy": "Se 50%, Te 36%"}, {"frequency_cm-1": 209, "symmetry": "A", "relative_intensity": 63, "raman_active": true, "kinetic_energy": "Ga 47%, Se 45%", "motion": "stretches Ga–Se"}, {"frequency_cm-1": 222, "symmetry": "A", "relative_intensity": 51, "raman_active": true, "kinetic_energy": "Ga 55%, Se 35%", "motion": "stretches Ga–Se"}, {"frequency_cm-1": 230, "symmetry": "A", "relative_intensity": 48, "raman_active": true, "kinetic_energy": "Ga 49%, Se 48%", "motion": "stretches Ga–Se"}, {"frequency_cm-1": 239, "symmetry": "A", "relative_intensity": 68, "raman_active": true, "kinetic_energy": "Ga 56%, Se 36%", "motion": "stretches Ga–Se"}, {"frequency_cm-1": 243, "symmetry": "A", "relative_intensity": 43, "raman_active": true, "kinetic_energy": "Ga 64%, Se 34%", "motion": "stretches Ga–Se"}, {"frequency_cm-1": 245, "symmetry": "A", "relative_intensity": 16, "raman_active": true, "kinetic_energy": "Ga 57%, Se 38%", "motion": "stretches Ga–Se"}, {"frequency_cm-1": 252, "symmetry": "A", "relative_intensity": 96, "raman_active": true, "kinetic_energy": "Mg 76%"}, {"frequency_cm-1": 277, "symmetry": "A", "relative_intensity": 100, "raman_active": true, "kinetic_energy": "Mg 82%, Se 16%", "motion": "stretches Mg–Se"}, {"frequency_cm-1": 285, "symmetry": "A", "relative_intensity": 77, "raman_active": true, "kinetic_energy": "Mg 78%, Se 18%", "motion": "stretches Mg–Se"}]}, "structure": {"cell": {"a": 5.793, "b": 5.902, "c": 6.788, "alpha": 114.2, "beta": 114.46, "gamma": 91.08}, "sites": [["Mg", "1a", 0, 0, 0], ["Ga", "1a", 0.2162, 0.741, 0.4792], ["Ga", "1a", 0.4719, 0.5121, 0.9875], ["Te", "1a", 0.5948, 0.1405, 0.7038], ["Se", "1a", 0.0963, 0.6036, 0.7213], ["Se", "1a", 0.3761, 0.402, 0.2564], ["Se", "1a", 0.8447, 0.8723, 0.2533]], "relaxed_in": "r²SCAN+rVV10", "starting_structure": "a calculated one from the Open Quantum Materials Database"}, "ground_state": {"method": "r²SCAN+rVV10", "program": "dft", "energy_above_hull_meV_per_atom": 23, "magnetic_order": "none"}, "notes_on_the_results": {"notes": ["The second strongest line, at 252 cm⁻¹, is 96% as strong as the strongest, so a small error could make them change places.", "The Born charges, as means over directions and each element's atoms, are 2.04 for Mg, 2.57 for Ga, −1.41 for Te and −1.93 for Se. A line's dipole needn't follow from the mean Born charges, since their principal values run from −1.89 to −0.67 for Te and from −2.61 to −1.09 for Se."]}, "run_times": {"this_property": ["r²SCAN+rVV10 finite-difference Γ-point phonons with their ground state (7 atoms, 100 k-points): 3.7 min on 16 vCPUs (Intel Xeon).", "r²SCAN DFPT permittivity and Born charges with their ground state (7 atoms, 100 k-points, further k-points of its own for the field's response): 68 s on 16 vCPUs (AMD EPYC).", "Together these used 77 vCPU-minutes."]}}